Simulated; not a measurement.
{"material": "amorphous Si₀.₆Zr₀.₄O₂ on GaAs", "family": "amorphous insulators on silicon, germanium and other cubic channels", "design": {"channel": "GaAs", "host": "Si", "guest": "Zr", "share": 0.4, "nitrogen": 0}, "what": "one periodic stack of amorphous Si₀.₆Zr₀.₄O₂ and GaAs(001), with two interfaces", "formula": "Ga48Zr18As40O102Si27", "method": "A stack is periodic, with two abrupt interfaces on GaAs(001), and has no native oxide, interlayer, hydrogen or fixed charge. Both of the channel's faces end in Ga. The insulator has just enough extra anions to take the electrons of the faces' cut bonds. The insulator was melted and quenched between the faces by the learned potential PET-MAD, with every mass set to 25 u, under restraints that keep the channel whole, its back bonds free of anions, the anions apart and the film unpolarised. Then r²SCAN relaxed it for up to about eight steps at one k-point, with the channel's inner planes held, and lined up the two sides by the potentials at their atoms. The insulator's edges are medians over 6 cells of the glass alone, which PET-MAD quenched and r²SCAN relaxed. They are from PBE0 with 1/ε∞ of exact exchange, in one snapshot of PET-MAD's zero-point and 300 K vibrations. The channel's edges are HSE06's at r²SCAN's lattice, with the valence edge raised as spin–orbit coupling raises r²SCAN's. The code is our DFT code, but for the channel's lattice and spin–orbit shift and the glass's ε∞, which are VASP's.", "check_against_measurements": {"summary": "This method failed its check, against internal photoemission from one group on 12 channels and photoemission from seven groups on silicon. Between channels, a change in the insulator's conduction edge over the channel's valence edge was 0.68 eV off (root mean square), where 0.5 was allowed and predicting no change gives 0.70. A change of insulator was 0.69 eV off for electrons, against 0.64, and 0.87 for holes, against 0.92. Without silica, both were about twice as far off as predicting no change. Against internal photoemission, the conduction edges of insulators other than silica lay 0.5 eV too low on silicon, on average, and 0.5 eV too high on germanium. Barriers for holes were 0.7 eV too high on average, and Al₂O₃'s and HfO₂'s on silicon 0.9 to 2.3 eV too high. Nine of the alloy channels weren't compared, SiGe among them. The channel's gap, which the barrier for electrons subtracts, is unchecked, as are the density, the permittivity and the bonds.", "properties": {}}, "caveats": ["The potential feels no long-range field, and it sets where the ions near the interface end up, and so the interface's dipole. Melting eight pairs again in r²SCAN moved their mean barriers by up to 0.7 eV, and the standard errors leave that out.", "A stack has a gap if r²SCAN gives it over 0.3 eV at its one k-point. The others are averaged in, and the mean is unsound if they are the majority.", "By our own rule, a cell is partly crystallised if its cations' strongest Bragg peak is over half a perfect crystal's. Glassy ones have 0.15 to 0.4 of it, and some lie between.", "The hybrid's gaps of these glasses can miss those of real films by about 2 eV either way. Silica's is 9.9 eV against a measured 8.9 (Afanas'ev and Stesmans, 2000)."], "this_stack": {"electron_barrier_ev": 2.542, "hole_barrier_ev": 3.975, "r2scan_gap_at_one_k_point_ev": 1.566}, "mean_of_all_stacks": {"electron_barrier_ev": 2.834, "hole_barrier_ev": 3.685, "percent_with_a_gap": 100.0}, "partly_crystallised": false, "strongest_bragg_peak_of_the_cations": 0.204, "mean_atom_of_the_channel_faces": {"bonds_to_insulator_anions": 2.062, "bonds_to_insulator_cations": 0.0, "bonds_along_the_face": 0.0, "share_with_under_four_bonds": 0.0}, "largest_force_left_ev_angstrom": 0.1, "quench_ps": 14.1, "structure_from_learned_potential": {"lattice_angstrom": [[11.336, 0.0, 0.0], [0.0, 11.336, 0.0], [0.0, 0.0, 32.151]], "sites_fractional": [["Ga", 0.0646, 0.0578, 0.4504], ["Ga", 0.2599, 0.2682, 0.432], ["Ga", 0.0216, 0.5181, 0.4393], ["Ga", 0.2405, 0.7287, 0.4377], ["Ga", 0.5348, 0.0421, 0.4408], ["Ga", 0.7387, 0.2763, 0.4417], ["Ga", 0.4821, 0.4932, 0.4293], ["Ga", 0.6916, 0.7252, 0.4453], ["As", 0.1288, 0.3896, 0.3914], ["As", 0.3864, 0.1321, 0.3956], ["As", 0.1283, 0.887, 0.4034], ["As", 0.3668, 0.6283, 0.3889], ["As", 0.6206, 0.3766, 0.3905], ["As", 0.8853, 0.1389, 0.4062], ["As", 0.6308, 0.8865, 0.3981], ["As", 0.8646, 0.6304, 0.4041], ["Ga", 0.9999, 0.2524, 0.3541], ["Ga", 0.2533, 0.9995, 0.3542], ["Ga", 0.9961, 0.7568, 0.3575], ["Ga", 0.2502, 0.5023, 0.3472], ["Ga", 0.5011, 0.2502, 0.349], ["Ga", 0.7627, 0.0082, 0.3556], ["Ga", 0.5045, 0.7593, 0.3523], ["Ga", 0.7553, 0.5061, 0.353], ["As", 0.125, 0.125, 0.3085], ["As", 0.375, 0.375, 0.3085], ["As", 0.125, 0.625, 0.3085], ["As", 0.375, 0.875, 0.3085], ["As", 0.625, 0.125, 0.3085], ["As", 0.875, 0.375, 0.3085], ["As", 0.625, 0.625, 0.3085], ["As", 0.875, 0.875, 0.3085], ["Ga", 0.0, 0.0, 0.2644], ["Ga", 0.25, 0.25, 0.2644], ["Ga", 0.0, 0.5, 0.2644], ["Ga", 0.25, 0.75, 0.2644], ["Ga", 0.5, 0.0, 0.2644], ["Ga", 0.75, 0.25, 0.2644], ["Ga", 0.5, 0.5, 0.2644], ["Ga", 0.75, 0.75, 0.2644], ["As", 0.125, 0.375, 0.2204], ["As", 0.375, 0.125, 0.2204], ["As", 0.125, 0.875, 0.2204], ["As", 0.375, 0.625, 0.2204], ["As", 0.625, 0.375, 0.2204], ["As", 0.875, 0.125, 0.2204], ["As", 0.625, 0.875, 0.2204], ["As", 0.875, 0.625, 0.2204], ["Ga", 0.0, 0.25, 0.1763], ["Ga", 0.25, 0.0, 0.1763], ["Ga", 0.0, 0.75, 0.1763], ["Ga", 0.25, 0.5, 0.1763], ["Ga", 0.5, 0.25, 0.1763], ["Ga", 0.75, 0.0, 0.1763], ["Ga", 0.5, 0.75, 0.1763], ["Ga", 0.75, 0.5, 0.1763], ["As", 0.125, 0.125, 0.1322], ["As", 0.375, 0.375, 0.1322], ["As", 0.125, 0.625, 0.1322], ["As", 0.375, 0.875, 0.1322], ["As", 0.625, 0.125, 0.1322], ["As", 0.875, 0.375, 0.1322], ["As", 0.625, 0.625, 0.1322], ["As", 0.875, 0.875, 0.1322], ["Ga", 0.0018, 0.9942, 0.0863], ["Ga", 0.2519, 0.2504, 0.0871], ["Ga", 0.9887, 0.502, 0.0858], ["Ga", 0.2471, 0.7555, 0.091], ["Ga", 0.4957, 0.0008, 0.0857], ["Ga", 0.7575, 0.2474, 0.0889], ["Ga", 0.5021, 0.4984, 0.0883], ["Ga", 0.7577, 0.7414, 0.0886], ["As", 0.1216, 0.3714, 0.0429], ["As", 0.381, 0.1372, 0.0402], ["As", 0.1324, 0.8662, 0.0423], ["As", 0.3738, 0.6357, 0.0492], ["As", 0.6354, 0.373, 0.0464], ["As", 0.883, 0.1268, 0.0413], ["As", 0.6269, 0.8632, 0.0438], ["As", 0.8787, 0.6341, 0.04], ["Ga", 0.0301, 0.2276, 0.994], ["Ga", 0.254, 0.0061, 0.0008], ["Ga", 0.07, 0.7381, 0.9825], ["Ga", 0.252, 0.5083, 0.0073], ["Ga", 0.5344, 0.249, 0.9965], ["Ga", 0.7147, 0.0301, 0.0086], ["Ga", 0.5139, 0.722, 0.0004], ["Ga", 0.7317, 0.5137, 0.9991], ["O", 0.5452, 0.5557, 0.7176], ["O", 0.9234, 0.5128, 0.6244], ["O", 0.8942, 0.6833, 0.5717], ["O", 0.2883, 0.768, 0.904], ["O", 0.6389, 0.3125, 0.54], ["O", 0.5029, 0.7875, 0.9476], ["O", 0.3824, 0.4111, 0.9931], ["O", 0.0506, 0.2607, 0.8679], ["O", 0.3128, 0.9449, 0.8118], ["O", 0.3688, 0.137, 0.6259], ["O", 0.694, 0.2863, 0.8386], ["Zr", 0.4793, 0.2078, 0.5816], ["Zr", 0.9451, 0.1393, 0.5509], ["O", 0.8471, 0.41, 0.6917], ["O", 0.2235, 0.7706, 0.7156], ["Zr", 0.5189, 0.6846, 0.5147], ["O", 0.4993, 0.9519, 0.6318], ["Si", 0.5104, 0.0793, 0.7506], ["O", 0.0437, 0.0431, 0.8076], ["O", 0.2056, 0.4324, 0.5129], ["O", 0.614, 0.1186, 0.981], ["O", 0.9255, 0.456, 0.7671], ["O", 0.1294, 0.6235, 0.4633], ["Zr", 0.357, 0.7883, 0.8362], ["O", 0.3907, 0.311, 0.5437], ["Zr", 0.7007, 0.3644, 0.8954], ["O", 0.351, 0.3878, 0.86], ["Si", 0.2213, 0.6243, 0.7174], ["Zr", 0.3942, 0.2196, 0.6837], ["O", 0.1844, 0.6171, 0.9675], ["O", 0.717, 0.7902, 0.7612], ["O", 0.8216, 0.4587, 0.5521], ["Si", 0.4753, 0.4699, 0.9605], ["Si", 0.0659, 0.3968, 0.5216], ["O", 0.9837, 0.8518, 0.8452], ["O", 0.5558, 0.6199, 0.455], ["O", 0.2318, 0.9728, 0.6675], ["O", 0.7197, 0.9755, 0.9211], ["O", 0.5687, 0.5693, 0.9823], ["O", 0.4991, 0.3127, 0.6371], ["Zr", 0.789, 0.8089, 0.7045], ["Si", 0.0343, 0.5404, 0.7778], ["O", 0.9408, 0.24, 0.7348], ["O", 0.0565, 0.2742, 0.5447], ["O", 0.5513, 0.954, 0.7656], ["O", 0.3258, 0.5744, 0.746], ["O", 0.0311, 0.0911, 0.657], ["O", 0.6605, 0.7723, 0.4982], ["O", 0.9889, 0.3109, 0.9488], ["O", 0.4825, 0.9557, 0.4835], ["O", 0.8539, 0.8598, 0.6414], ["Si", 0.8157, 0.0782, 0.9105], ["O", 0.8107, 0.1644, 0.5123], ["O", 0.6161, 0.5463, 0.5334], ["O", 0.3903, 0.5418, 0.9299], ["Si", 0.6954, 0.2323, 0.7929], ["Si", 0.914, 0.5436, 0.5755], ["O", 0.2394, 0.2162, 0.8053], ["O", 0.3267, 0.7259, 0.4871], ["Zr", 0.3436, 0.9616, 0.606], ["Si", 0.3084, 0.6392, 0.6284], ["O", 0.1133, 0.0468, 0.7317], ["O", 0.1714, 0.9577, 0.5787], ["Si", 0.5964, 0.9919, 0.6646], ["O", 0.992, 0.4087, 0.4795], ["Zr", 0.976, 0.8154, 0.5996], ["Zr", 0.1898, 0.3442, 0.8411], ["O", 0.3703, 0.1075, 0.7427], ["O", 0.0955, 0.5823, 0.7343], ["Zr", 0.9283, 0.0799, 0.7566], ["Si", 0.445, 0.4935, 0.7461], ["Si", 0.6714, 0.18, 0.52], ["O", 0.1287, 0.0953, 0.9716], ["O", 0.624, 0.1671, 0.4704], ["O", 0.8696, 0.186, 0.6009], ["O", 0.2562, 0.9452, 0.5011], ["O", 0.5652, 0.1861, 0.7768], ["Si", 0.9996, 0.9924, 0.8527], ["Si", 0.0535, 0.7281, 0.8386], ["Zr", 0.6424, 0.8457, 0.892], ["Si", 0.203, 0.8299, 0.6706], ["O", 0.6384, 0.8733, 0.6867], ["O", 0.1318, 0.4414, 0.9004], ["Si", 0.8279, 0.5236, 0.6623], ["O", 0.7841, 0.1203, 0.7867], ["O", 0.1302, 0.4706, 0.8054], ["Zr", 0.2267, 0.0627, 0.7829], ["Si", 0.7035, 0.4378, 0.5246], ["O", 0.7346, 0.33, 0.7579], ["Si", 0.0578, 0.005, 0.9386], ["O", 0.764, 0.4893, 0.9435], ["O", 0.6045, 0.1044, 0.5542], ["O", 0.3845, 0.0602, 0.5531], ["O", 0.333, 0.9496, 0.9553], ["Zr", 0.2098, 0.6368, 0.5243], ["O", 0.0831, 0.7932, 0.6489], ["Si", 0.1451, 0.0871, 0.6845], ["Zr", 0.5377, 0.4796, 0.6612], ["O", 0.3727, 0.6055, 0.8519], ["Zr", 0.2389, 0.5911, 0.9046], ["O", 0.0942, 0.0197, 0.8895], ["O", 0.7369, 0.4063, 0.4768], ["O", 0.8739, 0.0484, 0.8654], ["O", 0.0399, 0.008, 0.5072], ["Si", 0.3904, 0.9492, 0.5201], ["O", 0.6962, 0.5094, 0.6422], ["O", 0.8369, 0.6464, 0.6872], ["O", 0.311, 0.7858, 0.6387], ["O", 0.3803, 0.382, 0.4625], ["O", 0.5003, 0.7573, 0.801], ["O", 0.2378, 0.628, 0.5859], ["O", 0.4735, 0.4636, 0.7939], ["O", 0.0399, 0.5155, 0.5508], ["O", 0.1025, 0.7869, 0.5347], ["Zr", 0.878, 0.6057, 0.9105], ["Si", 0.4497, 0.4826, 0.8445], ["Zr", 0.8675, 0.0459, 0.6392], ["O", 0.2412, 0.5843, 0.669], ["O", 0.222, 0.2061, 0.6851], ["O", 0.7484, 0.7096, 0.8939], ["O", 0.893, 0.4291, 0.8853], ["O", 0.572, 0.4713, 0.8701], ["O", 0.9829, 0.6547, 0.8025], ["O", 0.5384, 0.0909, 0.699], ["O", 0.9412, 0.6696, 0.9595], ["O", 0.386, 0.5443, 0.5236], ["Si", 0.6118, 0.8416, 0.7897], ["O", 0.4233, 0.3777, 0.7136], ["Si", 0.8624, 0.3599, 0.738], ["O", 0.4394, 0.586, 0.6268], ["O", 0.9316, 0.9771, 0.5808], ["Si", 0.1413, 0.9258, 0.5305], ["O", 0.9228, 0.0543, 0.9441], ["O", 0.078, 0.8711, 0.9498], ["Si", 0.3496, 0.4112, 0.5121], ["O", 0.4585, 0.8864, 0.8823], ["O", 0.0484, 0.6536, 0.882], ["O", 0.695, 0.0737, 0.6446], ["O", 0.1631, 0.1776, 0.4625], ["Si", 0.3879, 0.8523, 0.926], ["O", 0.7635, 0.2083, 0.9147], ["O", 0.87, 0.9721, 0.7126], ["O", 0.4162, 0.8402, 0.5526], ["O", 0.6653, 0.8858, 0.8341], ["O", 0.5537, 0.3536, 0.9465], ["Si", 0.0103, 0.3557, 0.9023], ["O", 0.1879, 0.7412, 0.8243]]}, "structure_after_r2scan": {"lattice_angstrom": [[11.336, 0.0, 0.0], [0.0, 11.336, 0.0], [0.0, 0.0, 32.151]], "sites_fractional": [["Ga", 0.0618, 0.0548, 0.4519], ["Ga", 0.257, 0.2627, 0.4326], ["Ga", 0.0184, 0.5142, 0.4395], ["Ga", 0.2378, 0.7271, 0.4383], ["Ga", 0.5331, 0.0364, 0.4404], ["Ga", 0.7362, 0.2726, 0.4422], ["Ga", 0.4785, 0.4891, 0.4297], ["Ga", 0.6894, 0.7201, 0.4463], ["As", 0.1275, 0.3863, 0.3922], ["As", 0.3847, 0.129, 0.3959], ["As", 0.1259, 0.8859, 0.404], ["As", 0.3647, 0.6264, 0.3897], ["As", 0.6192, 0.3742, 0.3912], ["As", 0.8843, 0.1369, 0.4074], ["As", 0.6306, 0.8822, 0.3986], ["As", 0.8617, 0.6277, 0.4048], ["Ga", 0.9981, 0.2504, 0.3542], ["Ga", 0.2516, 0.9981, 0.3542], ["Ga", 0.9951, 0.7547, 0.3575], ["Ga", 0.2483, 0.5001, 0.3476], ["Ga", 0.4991, 0.2483, 0.3492], ["Ga", 0.7619, 0.0069, 0.3558], ["Ga", 0.5033, 0.7574, 0.3525], ["Ga", 0.7536, 0.5045, 0.3531], ["As", 0.125, 0.125, 0.3085], ["As", 0.375, 0.375, 0.3085], ["As", 0.125, 0.625, 0.3085], ["As", 0.375, 0.875, 0.3085], ["As", 0.625, 0.125, 0.3085], ["As", 0.875, 0.375, 0.3085], ["As", 0.625, 0.625, 0.3085], ["As", 0.875, 0.875, 0.3085], ["Ga", 0.0, 0.0, 0.2644], ["Ga", 0.25, 0.25, 0.2644], ["Ga", 0.0, 0.5, 0.2644], ["Ga", 0.25, 0.75, 0.2644], ["Ga", 0.5, 0.0, 0.2644], ["Ga", 0.75, 0.25, 0.2644], ["Ga", 0.5, 0.5, 0.2644], ["Ga", 0.75, 0.75, 0.2644], ["As", 0.125, 0.375, 0.2204], ["As", 0.375, 0.125, 0.2204], ["As", 0.125, 0.875, 0.2204], ["As", 0.375, 0.625, 0.2204], ["As", 0.625, 0.375, 0.2204], ["As", 0.875, 0.125, 0.2204], ["As", 0.625, 0.875, 0.2204], ["As", 0.875, 0.625, 0.2204], ["Ga", 0.0, 0.25, 0.1763], ["Ga", 0.25, 0.0, 0.1763], ["Ga", 0.0, 0.75, 0.1763], ["Ga", 0.25, 0.5, 0.1763], ["Ga", 0.5, 0.25, 0.1763], ["Ga", 0.75, 0.0, 0.1763], ["Ga", 0.5, 0.75, 0.1763], ["Ga", 0.75, 0.5, 0.1763], ["As", 0.125, 0.125, 0.1322], ["As", 0.375, 0.375, 0.1322], ["As", 0.125, 0.625, 0.1322], ["As", 0.375, 0.875, 0.1322], ["As", 0.625, 0.125, 0.1322], ["As", 0.875, 0.375, 0.1322], ["As", 0.625, 0.625, 0.1322], ["As", 0.875, 0.875, 0.1322], ["Ga", 0.999, 0.9956, 0.0853], ["Ga", 0.2507, 0.2511, 0.0876], ["Ga", 0.9911, 0.5, 0.0862], ["Ga", 0.2473, 0.7551, 0.0907], ["Ga", 0.499, 0.999, 0.0861], ["Ga", 0.7598, 0.2437, 0.0879], ["Ga", 0.5007, 0.4987, 0.0885], ["Ga", 0.759, 0.7422, 0.0879], ["As", 0.1203, 0.3683, 0.0427], ["As", 0.3827, 0.1371, 0.0428], ["As", 0.1305, 0.8665, 0.0424], ["As", 0.3712, 0.633, 0.0482], ["As", 0.6318, 0.3697, 0.0475], ["As", 0.8764, 0.1203, 0.0376], ["As", 0.6297, 0.8648, 0.0428], ["As", 0.8803, 0.6299, 0.0405], ["Ga", 0.03, 0.2221, 0.9933], ["Ga", 0.259, 0.0058, 0.0039], ["Ga", 0.0623, 0.7378, 0.9831], ["Ga", 0.2494, 0.5043, 0.006], ["Ga", 0.5283, 0.2485, 0.9974], ["Ga", 0.7101, 0.0207, 0.9981], ["Ga", 0.5177, 0.7196, 0.002], ["Ga", 0.7291, 0.5094, 0.0022], ["O", 0.5454, 0.5489, 0.7157], ["O", 0.9225, 0.5084, 0.6264], ["O", 0.8827, 0.6718, 0.5722], ["O", 0.3066, 0.7643, 0.9085], ["O", 0.6315, 0.3024, 0.5413], ["O", 0.5175, 0.7942, 0.9494], ["O", 0.3827, 0.4073, 0.9935], ["O", 0.0479, 0.2557, 0.868], ["O", 0.2899, 0.899, 0.8081], ["O", 0.378, 0.1222, 0.6267], ["O", 0.694, 0.27, 0.8413], ["Zr", 0.4766, 0.2007, 0.5801], ["Zr", 0.942, 0.1307, 0.5529], ["O", 0.8471, 0.402, 0.6937], ["O", 0.2207, 0.7545, 0.7141], ["Zr", 0.5174, 0.6771, 0.5154], ["O", 0.4955, 0.9287, 0.6352], ["Si", 0.5104, 0.0723, 0.7526], ["O", 0.0415, 0.0361, 0.8085], ["O", 0.1992, 0.4269, 0.5133], ["O", 0.5987, 0.1164, 0.9794], ["O", 0.9248, 0.4533, 0.7689], ["O", 0.1256, 0.6209, 0.4639], ["Zr", 0.3724, 0.7758, 0.8416], ["O", 0.3822, 0.3049, 0.5442], ["Zr", 0.7037, 0.3544, 0.8977], ["O", 0.3607, 0.3785, 0.8571], ["Si", 0.2254, 0.6086, 0.7156], ["Zr", 0.3983, 0.2091, 0.6832], ["O", 0.1732, 0.6118, 0.9663], ["O", 0.7334, 0.8014, 0.7672], ["O", 0.8138, 0.4442, 0.5558], ["Si", 0.4739, 0.4679, 0.9604], ["Si", 0.0594, 0.3902, 0.5219], ["O", 0.0072, 0.84, 0.844], ["O", 0.5556, 0.6127, 0.4565], ["O", 0.2304, 0.9599, 0.6687], ["O", 0.7388, 0.9704, 0.9338], ["O", 0.567, 0.5675, 0.9821], ["O", 0.4946, 0.3057, 0.6367], ["Zr", 0.7905, 0.802, 0.7073], ["Si", 0.046, 0.5222, 0.7767], ["O", 0.9441, 0.2353, 0.7378], ["O", 0.0492, 0.2683, 0.5456], ["O", 0.5524, 0.9505, 0.7705], ["O", 0.3293, 0.5639, 0.7458], ["O", 0.0317, 0.0809, 0.6581], ["O", 0.6573, 0.7659, 0.4996], ["O", 0.9997, 0.316, 0.9492], ["O", 0.4766, 0.9502, 0.4828], ["O", 0.8497, 0.8467, 0.6436], ["Si", 0.8305, 0.0709, 0.9143], ["O", 0.8084, 0.1576, 0.5146], ["O", 0.6119, 0.5381, 0.5362], ["O", 0.3852, 0.5354, 0.9297], ["Si", 0.6966, 0.2236, 0.7947], ["Si", 0.9072, 0.5327, 0.5769], ["O", 0.25, 0.1761, 0.8189], ["O", 0.3235, 0.7221, 0.4884], ["Zr", 0.3454, 0.9502, 0.6056], ["Si", 0.309, 0.6282, 0.6264], ["O", 0.1154, 0.042, 0.7332], ["O", 0.1727, 0.9548, 0.5799], ["Si", 0.5928, 0.9744, 0.6668], ["O", 0.9867, 0.4044, 0.4798], ["Zr", 0.9677, 0.8017, 0.5999], ["Zr", 0.1978, 0.3264, 0.8426], ["O", 0.3696, 0.097, 0.7464], ["O", 0.1012, 0.5597, 0.7318], ["Zr", 0.929, 0.0734, 0.7574], ["Si", 0.4497, 0.484, 0.7454], ["Si", 0.6685, 0.1714, 0.5203], ["O", 0.1429, 0.0954, 0.9718], ["O", 0.6225, 0.1607, 0.4709], ["O", 0.8658, 0.1739, 0.6035], ["O", 0.2501, 0.9381, 0.5019], ["O", 0.5669, 0.182, 0.7767], ["Si", 0.0086, 0.9801, 0.8539], ["Si", 0.0593, 0.7076, 0.8431], ["Zr", 0.6482, 0.8529, 0.897], ["Si", 0.1999, 0.8173, 0.6695], ["O", 0.6359, 0.8605, 0.6919], ["O", 0.1374, 0.4364, 0.8965], ["Si", 0.8272, 0.5158, 0.6645], ["O", 0.7847, 0.111, 0.7876], ["O", 0.1389, 0.4393, 0.8008], ["Zr", 0.2285, 0.0419, 0.7849], ["Si", 0.6972, 0.4286, 0.5268], ["O", 0.7378, 0.3237, 0.761], ["Si", 0.0748, 0.0041, 0.9389], ["O", 0.765, 0.4802, 0.947], ["O", 0.6017, 0.0944, 0.5544], ["O", 0.3818, 0.054, 0.553], ["O", 0.3422, 0.9503, 0.9589], ["Zr", 0.2062, 0.6311, 0.5236], ["O", 0.0789, 0.7826, 0.6484], ["Si", 0.1467, 0.0762, 0.6852], ["Zr", 0.5362, 0.4729, 0.6595], ["O", 0.3943, 0.599, 0.8525], ["Zr", 0.2351, 0.5932, 0.9041], ["O", 0.1056, 0.0151, 0.8891], ["O", 0.7314, 0.3984, 0.4792], ["O", 0.8792, 0.022, 0.8698], ["O", 0.0357, 0.0033, 0.5092], ["Si", 0.3853, 0.9431, 0.5195], ["O", 0.6971, 0.5002, 0.6433], ["O", 0.8338, 0.6367, 0.6907], ["O", 0.3064, 0.7737, 0.6374], ["O", 0.3756, 0.3751, 0.4629], ["O", 0.5225, 0.7576, 0.8093], ["O", 0.2336, 0.6142, 0.5853], ["O", 0.4851, 0.4581, 0.7928], ["O", 0.0318, 0.5067, 0.5519], ["O", 0.0974, 0.782, 0.5375], ["Zr", 0.8633, 0.6039, 0.9142], ["Si", 0.4611, 0.4735, 0.8436], ["Zr", 0.8663, 0.033, 0.6412], ["O", 0.2491, 0.568, 0.6677], ["O", 0.2269, 0.1933, 0.6847], ["O", 0.7339, 0.7074, 0.8948], ["O", 0.8906, 0.4252, 0.8869], ["O", 0.5826, 0.4606, 0.8698], ["O", 0.0117, 0.6427, 0.8015], ["O", 0.5349, 0.0769, 0.7006], ["O", 0.9235, 0.6912, 0.9591], ["O", 0.3812, 0.5374, 0.5229], ["Si", 0.6264, 0.8485, 0.796], ["O", 0.428, 0.3666, 0.7141], ["Si", 0.8639, 0.3543, 0.7403], ["O", 0.4423, 0.5811, 0.6239], ["O", 0.9296, 0.9658, 0.5829], ["Si", 0.137, 0.9207, 0.5323], ["O", 0.9432, 0.0611, 0.9454], ["O", 0.0884, 0.8691, 0.9498], ["Si", 0.3432, 0.4046, 0.512], ["O", 0.4647, 0.8934, 0.8844], ["O", 0.0258, 0.6397, 0.8855], ["O", 0.692, 0.0544, 0.6463], ["O", 0.1614, 0.1734, 0.4643], ["Si", 0.3988, 0.8562, 0.929], ["O", 0.7729, 0.1983, 0.9163], ["O", 0.8697, 0.9686, 0.7123], ["O", 0.4126, 0.8362, 0.5532], ["O", 0.6752, 0.9019, 0.8399], ["O", 0.5543, 0.3521, 0.9468], ["Si", 0.012, 0.3552, 0.9016], ["O", 0.2011, 0.6931, 0.8445]]}, "definitions": "The barrier for holes is the channel's valence edge less the insulator's, and that for electrons is the insulator's conduction edge less the channel's. By our own rule, the glass's valence edge passes over one filled level for every 20 anions, which in oxides usually puts it 0.2 to 0.7 eV under the highest, and with nitrogen can put it further. Its conduction edge passes over up to as many empty levels that are spread over fewer than ten atoms.", "run_times": ["r²SCAN and HSE06 on the channel's crystal in our DFT code (8 atoms): 46 s on 16 vCPUs (Intel Xeon).", "melt, quench and vibrations of the glass with PET-MAD, 6 runs (105 atoms): 914 to 1,838 s each on 4 vCPUs (AMD EPYC, Intel Xeon).", "r²SCAN relaxation of the glass in our DFT code, 6 runs (105 atoms): 167 to 313 s each on 16 vCPUs (AMD EPYC).", "levels of the glass in our DFT code, once with HSE06 and twice with dielectric-dependent PBE0, 6 runs (105 atoms): 193 to 270 s each on 16 vCPUs (AMD EPYC).", "melt and quench of the insulator on the channel with PET-MAD, 10 runs (235 atoms): 821 to 1,258 s each on 16 vCPUs (AMD EPYC).", "r²SCAN relaxation of the stack in our DFT code, 10 runs (235 atoms): 200 to 615 s each on 16 vCPUs (AMD EPYC, Intel Xeon)."]}